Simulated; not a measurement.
{"material": "amorphous B₀.₅Ti₀.₅O₁.₀₇N₀.₄₆ on 4H-SiC", "family": "amorphous insulators on GaN and silicon carbide", "design": {"channel": "4H-SiC", "host": "B", "guest": "Ti", "share": 0.5, "nitrogen": 0.3}, "what": "one cell of amorphous B₀.₅Ti₀.₅O₁.₀₇N₀.₄₆", "formula": "Ti24B24N22O51", "method": "Quenched from the melt with the learned potential PET-MAD, which also gave the vibrations, and relaxed with its cell in r²SCAN (our DFT code). The gap with vibrations is from one snapshot, so its difference from the gap at rest is noisy. A gap is at Γ. It passes over one filled level for every 20 anions, and up to as many empty ones that are spread over fewer than ten atoms. The optical permittivity is from r²SCAN in VASP.", "check_against_measurements": {"summary": "Barriers for holes were compared with 18 photoemission values from three groups, mostly of simple oxides on GaN. A change of insulator within one group's values was 0.63 eV off, against 1.03 eV for predicting no change, but among the metal oxides alone it was hardly better than predicting no change. Barriers for electrons failed the same check (1.6 eV off, no better than no change), and oxynitrides, the interface's own dipole and the other properties are unchecked.", "properties": {"barrier for holes": {"bar": "missed, with an error in a change of 0.63 eV, where 0.5 was allowed and predicting no change gives 1.03", "least_change_taken_as_resolved": "0.65 eV"}}, "failed": {"barrier for electrons": "an error in a change of 1.63 eV, against a bar of 0.50 and 1.60 for predicting no change"}}, "known_limit": "Against 12 measured cases on GaN and SiC, ten of this method's conduction edges were within about 0.8 eV, as often high as low. MgO's was about 3 eV too low, and that of an oxide of Al and Ti 1.5 eV too high. So a change in the barrier for electrons between insulators was no better than predicting none.", "caveats": ["By our own rule, a cell is partly crystallised if its cations' strongest Bragg peak is over half a perfect crystal's. Glassy ones have 0.15 to 0.4 of it, and some lie between.", "The hybrid's gaps of these glasses can miss those of real films by about 2 eV either way. Silica's is 9.9 eV against a measured 8.9 (Afanas'ev and Stesmans, 2000), and MgO's barriers on GaN are 2.3 eV for holes and 0.1 for electrons, against a measured 1.2 and 2.8 (Supardan and colleagues, 2019)."], "quench_ps": 14.7, "partly_crystallised": false, "density_g_cm3": 2.739, "optical_permittivity_zz": 4.522, "gap_ev": {"r2scan": 2.603, "hse06": 3.586, "dielectric_dependent_pbe0": 4.101, "dielectric_dependent_pbe0_with_vibrations": 4.077}, "cations": {"B": {"anions_around": 2.958, "median_bond_angstrom": 1.397}, "Ti": {"anions_around": 5.25, "median_bond_angstrom": 1.94}}, "largest_force_left_ev_angstrom": 0.029, "structure_from_learned_potential": {"lattice_angstrom": [[11.546, 0.0, 0.0], [0.0, 11.546, 0.0], [0.0, 0.0, 11.546]], "sites_fractional": [["O", 0.2884, 0.16, 0.2013], ["B", 0.9002, 0.9413, 0.9004], ["Ti", 0.1892, 0.8827, 0.5881], ["B", 0.4544, 0.6899, 0.3627], ["Ti", 0.1602, 0.8504, 0.0731], ["O", 0.9459, 0.4324, 0.5208], ["O", 0.8782, 0.1779, 0.1301], ["O", 0.6459, 0.6533, 0.1853], ["O", 0.4441, 0.7973, 0.4108], ["Ti", 0.6846, 0.2817, 0.7333], ["N", 0.0182, 0.4179, 0.3247], ["Ti", 0.0354, 0.3897, 0.9505], ["O", 0.156, 0.0386, 0.0902], ["N", 0.657, 0.21, 0.2101], ["Ti", 0.7684, 0.7607, 0.1571], ["B", 0.5956, 0.2132, 0.5131], ["O", 0.854, 0.8549, 0.8363], ["B", 0.253, 0.1087, 0.103], ["N", 0.7144, 0.2081, 0.8709], ["Ti", 0.0799, 0.5475, 0.4043], ["N", 0.5459, 0.608, 0.3705], ["N", 0.198, 0.8071, 0.7391], ["N", 0.5864, 0.9306, 0.4995], ["O", 0.4855, 0.1941, 0.0769], ["O", 0.7086, 0.7434, 0.0009], ["N", 0.8152, 0.7698, 0.3296], ["Ti", 0.6863, 0.3202, 0.3174], ["O", 0.4617, 0.5303, 0.9262], ["Ti", 0.7612, 0.0525, 0.2093], ["N", 0.9724, 0.6584, 0.4404], ["O", 0.4885, 0.086, 0.9002], ["O", 0.3098, 0.1234, 0.9985], ["Ti", 0.1976, 0.2495, 0.743], ["O", 0.9724, 0.4417, 0.7895], ["O", 0.0699, 0.8676, 0.2536], ["O", 0.8291, 0.0304, 0.9266], ["N", 0.9091, 0.6826, 0.1369], ["O", 0.7547, 0.4232, 0.7515], ["B", 0.2784, 0.0378, 0.4397], ["Ti", 0.9709, 0.7346, 0.2852], ["O", 0.2426, 0.963, 0.3518], ["O", 0.3908, 0.8019, 0.8204], ["Ti", 0.7153, 0.9554, 0.6125], ["B", 0.701, 0.7224, 0.8859], ["B", 0.2506, 0.5233, 0.6179], ["Ti", 0.8611, 0.1909, 0.9746], ["B", 0.0717, 0.802, 0.7352], ["B", 0.432, 0.1354, 0.9889], ["Ti", 0.0371, 0.02, 0.3297], ["O", 0.2349, 0.8868, 0.932], ["O", 0.6524, 0.0711, 0.0628], ["O", 0.6892, 0.5158, 0.9711], ["O", 0.0702, 0.2764, 0.6544], ["B", 0.2243, 0.1647, 0.3016], ["O", 0.0563, 0.3392, 0.0999], ["N", 0.8525, 0.2954, 0.3747], ["Ti", 0.9336, 0.3596, 0.6627], ["B", 0.8888, 0.7431, 0.8112], ["O", 0.2742, 0.5711, 0.1328], ["O", 0.3619, 0.664, 0.2918], ["N", 0.0292, 0.8779, 0.6488], ["N", 0.0997, 0.1721, 0.296], ["B", 0.995, 0.6386, 0.0583], ["B", 0.6307, 0.5962, 0.4499], ["O", 0.5812, 0.3029, 0.44], ["B", 0.1761, 0.6323, 0.1596], ["B", 0.9328, 0.3838, 0.4104], ["N", 0.6737, 0.1159, 0.4733], ["O", 0.0592, 0.9897, 0.4885], ["O", 0.6634, 0.4642, 0.2674], ["O", 0.2092, 0.7717, 0.4778], ["Ti", 0.2321, 0.799, 0.3218], ["O", 0.5095, 0.3289, 0.7896], ["Ti", 0.8232, 0.7112, 0.4773], ["O", 0.3464, 0.27, 0.6799], ["B", 0.6267, 0.0098, 0.4145], ["B", 0.3744, 0.5842, 0.1948], ["N", 0.7954, 0.6612, 0.8196], ["Ti", 0.6513, 0.0642, 0.8918], ["Ti", 0.8114, 0.4975, 0.883], ["O", 0.9772, 0.5462, 0.9846], ["O", 0.4777, 0.7423, 0.9992], ["B", 0.9768, 0.961, 0.5768], ["O", 0.5281, 0.7515, 0.5896], ["B", 0.4856, 0.768, 0.8839], ["B", 0.4641, 0.2664, 0.6938], ["O", 0.5511, 0.5476, 0.6985], ["B", 0.5201, 0.8295, 0.5013], ["N", 0.7168, 0.5911, 0.5234], ["B", 0.594, 0.1645, 0.1164], ["O", 0.2018, 0.5177, 0.5212], ["O", 0.7597, 0.7991, 0.6089], ["N", 0.8673, 0.0158, 0.5785], ["O", 0.8019, 0.9182, 0.1415], ["Ti", 0.6396, 0.6797, 0.6758], ["O", 0.1872, 0.0964, 0.7844], ["O", 0.6604, 0.9898, 0.7523], ["Ti", 0.124, 0.0578, 0.9217], ["O", 0.0149, 0.1724, 0.9228], ["O", 0.8155, 0.2479, 0.6292], ["O", 0.2946, 0.9995, 0.5494], ["N", 0.1113, 0.6917, 0.0669], ["Ti", 0.8326, 0.1438, 0.4746], ["N", 0.885, 0.0595, 0.3337], ["O", 0.2819, 0.1524, 0.4068], ["N", 0.1367, 0.6456, 0.2788], ["B", 0.586, 0.5589, 0.2482], ["O", 0.2999, 0.5236, 0.7149], ["O", 0.0155, 0.938, 0.9331], ["B", 0.2759, 0.8287, 0.8338], ["O", 0.0032, 0.7208, 0.7901], ["O", 0.6432, 0.9889, 0.3016], ["O", 0.1703, 0.3407, 0.8679], ["Ti", 0.5627, 0.6098, 0.0386], ["O", 0.2777, 0.8281, 0.1634], ["Ti", 0.9889, 0.2759, 0.2329], ["Ti", 0.4476, 0.4805, 0.7886], ["N", 0.596, 0.7459, 0.824], ["O", 0.8743, 0.3508, 0.9587], ["N", 0.5575, 0.2177, 0.6301], ["N", 0.4827, 0.5378, 0.1678]]}, "structure_after_r2scan": {"lattice_angstrom": [[11.347, 0.222, 0.016], [0.222, 11.718, -0.179], [0.016, -0.179, 11.552]], "sites_fractional": [["O", 0.2909, 0.1553, 0.2061], ["B", 0.904, 0.9368, 0.9115], ["Ti", 0.1901, 0.8848, 0.587], ["B", 0.4556, 0.6927, 0.3608], ["Ti", 0.1571, 0.8473, 0.0685], ["O", 0.9366, 0.4291, 0.5289], ["O", 0.8765, 0.1804, 0.1312], ["O", 0.6491, 0.6533, 0.1891], ["O", 0.4455, 0.801, 0.4073], ["Ti", 0.6816, 0.2824, 0.7298], ["N", 0.0145, 0.4161, 0.3317], ["Ti", 0.0383, 0.3854, 0.9607], ["O", 0.16, 0.0327, 0.0964], ["N", 0.6492, 0.2099, 0.2161], ["Ti", 0.7635, 0.7637, 0.1613], ["B", 0.5902, 0.2194, 0.5103], ["O", 0.8571, 0.846, 0.8558], ["B", 0.253, 0.1042, 0.1083], ["N", 0.7169, 0.2079, 0.8633], ["Ti", 0.0871, 0.5465, 0.3942], ["N", 0.547, 0.6083, 0.3701], ["N", 0.1992, 0.8096, 0.7345], ["N", 0.586, 0.9373, 0.4932], ["O", 0.4789, 0.1997, 0.0784], ["O", 0.7101, 0.7369, 0.0065], ["N", 0.8138, 0.7736, 0.3363], ["Ti", 0.6845, 0.3223, 0.3211], ["O", 0.4624, 0.5404, 0.923], ["Ti", 0.7605, 0.0526, 0.207], ["N", 0.9753, 0.6552, 0.4393], ["O", 0.4871, 0.0975, 0.8963], ["O", 0.3052, 0.1213, 0.0008], ["Ti", 0.1932, 0.2386, 0.7459], ["O", 0.9733, 0.4448, 0.7906], ["O", 0.0698, 0.8653, 0.2559], ["O", 0.8321, 0.0311, 0.9266], ["N", 0.9074, 0.6829, 0.142], ["O", 0.7592, 0.4185, 0.7474], ["B", 0.2804, 0.0348, 0.4411], ["Ti", 0.9723, 0.7364, 0.2869], ["O", 0.2438, 0.9626, 0.3502], ["O", 0.3935, 0.7934, 0.8182], ["Ti", 0.7129, 0.9504, 0.6112], ["B", 0.7078, 0.7202, 0.8891], ["B", 0.2445, 0.5225, 0.6179], ["Ti", 0.8642, 0.1895, 0.9755], ["B", 0.0718, 0.8039, 0.7299], ["B", 0.4278, 0.1413, 0.9886], ["Ti", 0.0393, 0.0196, 0.3301], ["O", 0.2378, 0.887, 0.9294], ["O", 0.6549, 0.0805, 0.0595], ["O", 0.6934, 0.516, 0.9686], ["O", 0.0629, 0.2655, 0.66], ["B", 0.2263, 0.1608, 0.3069], ["O", 0.0561, 0.3354, 0.1057], ["N", 0.8521, 0.2944, 0.3764], ["Ti", 0.9263, 0.3595, 0.6667], ["B", 0.8947, 0.7384, 0.8148], ["O", 0.279, 0.5743, 0.1246], ["O", 0.3627, 0.6674, 0.2882], ["N", 0.0264, 0.8822, 0.6487], ["N", 0.0995, 0.17, 0.3016], ["B", 0.9929, 0.6382, 0.0592], ["B", 0.6327, 0.5968, 0.4497], ["O", 0.5802, 0.315, 0.447], ["B", 0.1763, 0.6335, 0.1525], ["B", 0.9289, 0.3833, 0.4166], ["N", 0.6657, 0.1229, 0.4581], ["O", 0.0567, 0.9886, 0.4886], ["O", 0.6691, 0.4627, 0.2666], ["O", 0.2063, 0.7759, 0.4707], ["Ti", 0.2329, 0.8017, 0.318], ["O", 0.5068, 0.3391, 0.7812], ["Ti", 0.8254, 0.7118, 0.4804], ["O", 0.3402, 0.265, 0.6822], ["B", 0.6236, 0.0127, 0.407], ["B", 0.3783, 0.5869, 0.1889], ["N", 0.8038, 0.6574, 0.8228], ["Ti", 0.6528, 0.0692, 0.8884], ["Ti", 0.8193, 0.4971, 0.8773], ["O", 0.9778, 0.5424, 0.9905], ["O", 0.4798, 0.7457, 0.0017], ["B", 0.9725, 0.9614, 0.575], ["O", 0.5261, 0.7694, 0.5909], ["B", 0.4888, 0.7675, 0.8869], ["B", 0.4595, 0.2676, 0.692], ["O", 0.5442, 0.5599, 0.6939], ["B", 0.5192, 0.8392, 0.4977], ["N", 0.7182, 0.5956, 0.5255], ["B", 0.5898, 0.1701, 0.1178], ["O", 0.2024, 0.5167, 0.5179], ["O", 0.7625, 0.7983, 0.6159], ["N", 0.8585, 0.0139, 0.5725], ["O", 0.8037, 0.9166, 0.1383], ["Ti", 0.6334, 0.6872, 0.6731], ["O", 0.1923, 0.0871, 0.7855], ["O", 0.6603, 0.9856, 0.7535], ["Ti", 0.1354, 0.0486, 0.924], ["O", 0.0202, 0.161, 0.9297], ["O", 0.8115, 0.2442, 0.6222], ["O", 0.2963, 0.9954, 0.5492], ["N", 0.1084, 0.6924, 0.0622], ["Ti", 0.8245, 0.1462, 0.4747], ["N", 0.8849, 0.06, 0.3305], ["O", 0.285, 0.147, 0.4114], ["N", 0.1345, 0.6427, 0.2719], ["B", 0.59, 0.5582, 0.2471], ["O", 0.2894, 0.5232, 0.7173], ["O", 0.0206, 0.933, 0.9452], ["B", 0.2779, 0.8269, 0.8296], ["O", 0.008, 0.7191, 0.778], ["O", 0.6417, 0.9865, 0.2943], ["O", 0.1701, 0.3298, 0.8736], ["Ti", 0.569, 0.6128, 0.0371], ["O", 0.2761, 0.824, 0.1588], ["Ti", 0.9867, 0.2727, 0.2396], ["Ti", 0.4453, 0.491, 0.7853], ["N", 0.6021, 0.7479, 0.8281], ["O", 0.879, 0.346, 0.9543], ["N", 0.5537, 0.2146, 0.6274], ["N", 0.4897, 0.5392, 0.1644]]}, "run_times": ["r²SCAN and HSE06 on the channel's crystal in our DFT code (8 atoms): 8 s on 16 vCPUs (Intel Xeon).", "melt, quench and vibrations of the glass with PET-MAD, 6 runs (121 atoms): 1,497 to 3,290 s each on 4 vCPUs (AMD EPYC, Intel Xeon).", "r²SCAN relaxation of the glass in our DFT code, 6 runs (121 atoms): 333 to 640 s each on 16 vCPUs (AMD EPYC, Intel Xeon).", "levels of the glass in our DFT code, once with HSE06 and twice with dielectric-dependent PBE0, 6 runs (121 atoms): 340 to 1,457 s each on 16 vCPUs (AMD EPYC, Intel Xeon).", "melt and quench of the insulator on the channel with PET-MAD, 10 runs (294 atoms): 616 to 1,744 s each on 16 vCPUs (AMD EPYC, Intel Xeon).", "r²SCAN relaxation of the stack in our DFT code, 10 runs (390 atoms): 265 to 1,107 s each on 16 vCPUs (Intel Xeon)."]}